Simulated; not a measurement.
{"formula": "Ca3GaP", "space_group": "Pnma", "property": "electric field gradients and quadrupole couplings", "method": {"name": "r²SCAN+rVV10", "program": "dft", "known_error": "In our tests on 74 crystals, 83 quadrupole couplings of various elements lay typically 10% from the measured ones, and within 25% four times in five, though small ones can be far off."}, "notes": ["The gradients are for atoms at rest. Vzz is the tensor's principal value of largest size. A coupling is the size of eQVzz/h, for the isotope's tabulated quadrupole moment Q (Stone, IAEA, INDC(NDS)-0833, 2021). A site's number counts its element's sites in the structure's order."], "caution": "Some of these results are doubtful; see the notes after them.", "values": {"sites": {"Ca1": {"Vzz_1e21_V_per_m2": -1.24, "asymmetry": 0.06, "isotope": "43Ca", "quadrupole_coupling_size_MHz": 1.23, "highest_NQR_line_MHz": 0.263}, "Ca2": {"Vzz_1e21_V_per_m2": 0.93, "asymmetry": 0.19, "isotope": "43Ca", "quadrupole_coupling_size_MHz": 0.914, "highest_NQR_line_MHz": 0.195}, "Ca3": {"Vzz_1e21_V_per_m2": 2.3, "asymmetry": 0.12, "isotope": "43Ca", "quadrupole_coupling_size_MHz": 2.26, "highest_NQR_line_MHz": 0.485}, "Ga": {"Vzz_1e21_V_per_m2": 7.35, "asymmetry": 0.99, "isotope": "69Ga", "quadrupole_coupling_size_MHz": 30.4, "highest_NQR_line_MHz": 17.5}, "P": {"Vzz_1e21_V_per_m2": -1.17, "asymmetry": 0.91}}}, "structure": {"cell": {"a": 7.284, "b": 4.407, "c": 16.977}, "sites": [["Ca", "4c", 0.0188, 0.25, 0.0991], ["Ca", "4c", 0.1594, 0.25, 0.7079], ["Ca", "4c", 0.364, 0.25, 0.9448], ["Ga", "4c", 0.1425, 0.25, 0.2962], ["P", "4c", 0.2676, 0.25, 0.5406]], "relaxed_in": "r²SCAN+rVV10", "starting_structure": "a calculated one from the Open Quantum Materials Database"}, "ground_state": {"method": "r²SCAN+rVV10", "program": "dft", "energy_above_hull_meV_per_atom": 86, "magnetic_order": "none"}, "notes_on_the_results": {"notes": ["By Löwdin's projections, Ga's p orbital along the axis of Vzz holds 0.73 electrons, and the two across it 0.96 each on average. These counts move charge from anions to cations, so they compare only between sites with like neighbours, and to about 0.03 electron. In our tests such counts followed large changes of a gradient, but not always those of about 10%.", "At Ca1, Ca2, Ca3 and P, a coarser mesh of k-points may change the gradient by up to a quarter, or by 0.04 × 10²¹ V/m² where it is small.", "Where the asymmetry is near 1, Vzz's sign and axis say little."]}, "run_times": {"this_property": ["r²SCAN+rVV10 single point with electric field gradients, 2 runs (20 atoms): 32 s (160 k-points) and 42 s (360 k-points) on 16 vCPUs (Intel Xeon).", "r²SCAN+rVV10 single point (20 atoms, 160 k-points): 28 s on 16 vCPUs (Intel Xeon).", "Together these used 27 vCPU-minutes."]}}